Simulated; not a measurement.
{"formula": "Rh2CrSn", "space_group": "I4/mmm", "property": "surface energy and work function", "of": {"face": "(1 0 1)", "termination": "half a plane of Cr, with Rh at 0.89 Å beneath it as cut"}, "method": {"name": "r²SCAN on a slab", "program": "dft", "known_error": "In our r²SCAN tests on four faces of Fe and Ni, work functions were 0.25 to 1.0 eV too low, and Fe's mean surface energy matched measurement; other magnets' are untested."}, "notes": ["The slab was started in the crystal's magnetic order, and no other was tried at the face.", "The surface stress is rough: in our test on one face of a metal, it went from 0.8 to 1.9 N/m with the mesh and the thickness.", "The moments are sizes, for each element's outermost atoms, however deep those lie. Each is within a sphere whose radius is about 0.4 of its atom's shortest bond, so a change in that bond at the face changes the value by that alone.", "The cut leaves half of one plane on each side, and a face that ends in a whole plane can have very different values.", "The cut breaks 23.6 Rh–Cr (2.73 Å), 11.8 Cr–Sn (2.90 Å), 11.8 Rh–Rh (2.90 Å) and 11.8 Rh–Sn (2.73 Å) bonds per nm², for the two new faces together.", "The slab is bare and stoichiometric. A learned potential (PET-OMat) chose its cut and starting positions, from which r²SCAN relaxed it. A reconstruction may have been missed, and no other thickness was tried.", "The values leave out spin–orbit coupling.", "The remaining notes are on the crystal's structure and ground state.", "r²SCAN can give a metal moments that are too large, or that the real one lacks, and can choose the wrong order."], "values": {"surface_energy_J_per_m2": 2.02, "work_function_eV": 3.77, "tensile_surface_stress_averaged_over_directions_N_per_m": 1.0, "outer_atoms_move_out_from_slab_middle_A": {"Cr": -0.15}, "moment_within_spheres_of_topmost_atoms_μB": {"Cr": 3.68}, "their_moment_within_spheres_in_the_crystal_μB": {"Cr": 3.11}}, "structure": {"cell": {"a": 4.108, "c": 7.175}, "sites": [["Rh", "4d", 0, 0.5, 0.25], ["Cr", "2a", 0, 0, 0], ["Sn", "2b", 0, 0, 0.5]], "relaxed_in": "r²SCAN", "starting_structure": "a calculated one from the Materials Project", "slab": {"atoms": 24, "thickness_A": 10.7, "surface_cell": {"a": 4.11, "b": 8.27, "gamma": 90.0}}}, "ground_state": {"method": "r²SCAN", "program": "dft", "energy_above_hull_meV_per_atom": 0, "magnetic_order": "antiferromagnetic"}, "notes_on_the_results": {"notes": ["Another cut of this face gives 2.04 J/m², as the mean of its two sides."]}, "run_times": {"this_property": ["The learned potential PET-OMat, first guess at the structure, which DFT may not use (8 atoms): 9 s on 4 vCPUs (AMD EPYC).", "The learned potential PET-OMat, screening and relaxations of candidate slabs, 3 runs (at most 96 atoms): from 31 s (1 face) to 81 s (13 faces) on 16 vCPUs, summing to 2.5 min.", "r²SCAN relaxation in a fixed cell, 5 runs (spin-polarised, cell with vacuum, 5 steps): from 29 s (16 atoms, 81 k-points) to 2.4 min (24 atoms, 45 k-points) on 16 vCPUs (AMD EPYC), summing to 8.3 min.", "r²SCAN single point, 9 runs (spin-polarised): from 18 s (8 atoms, 1,960 k-points) to 2.2 min (24 atoms, 98 k-points, cell with vacuum) on 16 vCPUs (AMD EPYC), summing to 11 min.", "Together these used 5.8 vCPU-hours.", "These runs were for 5 cuts of its faces together."]}}